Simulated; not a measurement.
{"formula": "C16H18Cl2O2Sn", "space_group": "P-1", "property": "orbital make-up of the electronic states", "method": {"name": "r²SCAN+rVV10, with Löwdin's projections of the states", "program": "our DFT code", "known_error": "In our tests on 61 crystals, our DFT code and VASP agreed within 0.05 eV on a centre and 1 point on a share nine times in ten, but another choice of orbitals often changes a share by 10 to 60% of itself, and typically moves a centre by 0.1 eV, or by 0.3 for an early metal's d and 0.7 for a metal's p."}, "notes": ["Our DFT code projects the states on free atoms' orbitals, made orthogonal by Löwdin's method, and our own script averages over energy, so counts and shares are approximate.", "A shell's centre is the mean energy of the middle 80% of its filled states, over all its element's atoms, and its marks are the means around their 10% and 90% points. Its count includes its share of the bonds, so a formally empty shell has one too.", "What a shell has below the lowest energy that is counted, as in the 2s bands of N, O and F, is left out, so its count can be short.", "Energies are from the valence-band top, and states are counted down to −12 eV, or −17 for Sn 5s. A shell may have gaps between its marks, so its centre is a mean and needn't be a level. Weight in a distant band can pull a mark far out, and the centre too.", "The shares of the highest filled and the lowest empty state are means over any states that are degenerate with them. Those within 0.3 eV can differ, since a flatter band nearby can outweigh that state.", "The rest of the states lies in shells that aren't named, such as most elements' outer s, or in no orbital, as between the atoms.", "These states are calculated without spin–orbit coupling, which would split Sn 5p.", "The remaining notes are on the crystal's structure and ground state.", "In a crystal of molecules, the gap in r²SCAN+rVV10 was typically 35 to 45% narrower than by G₀W₀ in our tests."], "structure": {"cell": {"a": 7.285, "b": 8.446, "c": 13.69, "alpha": 91.52, "beta": 83.14, "gamma": 82.02}, "sites": [["Sn", "2i", 0.2474, 0.2561, 0.2428], ["H", "2i", -0.0318, 0.1736, 0.9128], ["H", "2i", 0.0761, 0.8811, 0.9015], ["H", "2i", 0.1614, 0.1312, 0.703], ["H", "2i", 0.1605, 0.8817, 0.3997], ["H", "2i", 0.1836, 0.4212, 0.69], ["H", "2i", 0.1944, 0.3634, 0.9008], ["H", "2i", 0.21, 0.9639, 0.1671], ["H", "2i", 0.2329, 0.9508, 0.5559], ["H", "2i", 0.2289, 0.6383, 0.8311], ["H", "2i", 0.2541, 0.1018, 0.0736], ["H", "2i", 0.2899, 0.5256, 0.5289], ["H", "2i", 0.2427, 0.6471, 0.9609], ["H", "2i", 0.347, 0.8337, 0.3011], ["H", "2i", 0.3722, 0.4849, 0.3503], ["H", "2i", 0.3951, 0.8162, 0.4248], ["H", "2i", 0.4165, 0.5207, 0.8813], ["H", "2i", 0.463, 0.7371, 0.1252], ["H", "2i", 0.4605, 0.691, 0.6723], ["C", "2i", 0.1164, 0.1291, 0.9022], ["C", "2i", 0.176, 0.9648, 0.896], ["C", "2i", 0.2065, 0.1788, 0.6327], ["C", "2i", 0.2207, 0.3404, 0.6257], ["C", "2i", 0.2486, 0.0756, 0.5496], ["C", "2i", 0.2446, 0.2365, 0.8949], ["C", "2i", 0.2807, 0.399, 0.535], ["C", "2i", 0.309, 0.1356, 0.46], ["C", "2i", 0.2993, 0.0512, 0.141], ["C", "2i", 0.3087, 0.8839, 0.3759], ["C", "2i", 0.3288, 0.2978, 0.4511], ["C", "2i", 0.3229, 0.6334, 0.8877], ["C", "2i", 0.3928, 0.3548, 0.3528], ["C", "2i", 0.3662, 0.9108, 0.8826], ["C", "2i", 0.4351, 0.18, 0.8803], ["C", "2i", 0.5008, 0.9835, 0.1262], ["O", "2i", 0.3478, 0.0455, 0.3731], ["O", "2i", 0.4431, 0.7531, 0.8752], ["Cl", "2i", 0.0605, 0.7634, 0.676], ["Cl", "2i", 0.1583, 0.4819, 0.145]], "relaxed_in": "r²SCAN+rVV10", "starting_structure": "a measured one from the Crystallography Open Database"}, "values": {"filled_shells": {"Sn 5s": {"electrons_per_atom": 1.1, "centre_eV": -7.37, "lower_mark_eV": -14.3, "upper_mark_eV": -2.9}, "Sn 5p": {"electrons_per_atom": 1.2, "centre_eV": -3.55, "lower_mark_eV": -6.4, "upper_mark_eV": -1.6}, "H 1s": {"electrons_per_atom": 0.7, "centre_eV": -5.49, "lower_mark_eV": -9.2, "upper_mark_eV": -3.0}, "C 2p": {"electrons_per_atom": 2.8, "centre_eV": -4.78, "lower_mark_eV": -8.8, "upper_mark_eV": -1.0}, "O 2p": {"electrons_per_atom": 4.1, "centre_eV": -5.12, "lower_mark_eV": -8.4, "upper_mark_eV": -1.5}, "Cl 3p": {"electrons_per_atom": 5.5, "centre_eV": -2.41, "lower_mark_eV": -4.3, "upper_mark_eV": -1.9}}, "shares_within_0.3_eV_of_the_valence_band_top_percent": {"C 2p": 75, "O 2p": 16, "H 1s": 4, "Sn 5p": 2, "Cl 3p": 1, "the rest": 1}, "shares_within_0.3_eV_of_the_conduction_band_bottom_percent": {"C 2p": 50, "Sn 5s": 23, "Cl 3p": 10, "H 1s": 3, "Sn 5p": 3, "O 2p": 1, "the rest": 10}, "shares_of_the_highest_filled_state_percent": {"C 2p": 76, "O 2p": 15, "H 1s": 3, "Sn 5p": 2, "Cl 3p": 2, "the rest": 1}, "shares_of_the_lowest_empty_state_percent": {"C 2p": 50, "Sn 5s": 24, "Cl 3p": 10, "Sn 5p": 3, "H 1s": 2, "O 2p": 1, "the rest": 10}}, "ground_state": {"method": "r²SCAN+rVV10", "program": "our DFT code", "energy_above_hull_meV_per_atom": 177, "magnetic_order": "none"}, "notes_on_the_results": {"notes": ["The remaining notes are on the crystal's structure and ground state.", "Its volume ends 6% smaller than in the measured structure from which it began. The calculation leaves out thermal and zero-point expansion."]}, "run_times": {"this_property": ["Our DFT code, r²SCAN+rVV10 single point with density of states (78 atoms, 36 k-points, 224-point k-mesh for the density of states): 7.0 min on 16 vCPUs (Intel Xeon)."]}}